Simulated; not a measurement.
{"film": "amorphous InGaZnO₄", "defect": "an oxygen vacancy", "method": "Plane-wave PAW DFT in VASP 6.6.1, with the potentials In_d, Ga_d_GW, Zn, O and H, at 450 eV, in a periodic amorphous cell of about 72 metal atoms, made self-consistent at the one k-point (¼, ¼, ¼). Each run begins with a rough one in PBEsol, which in a charged cell gives a BRMIX warning, as it starts from neutral atoms. Every run is a single point at a structure that r²SCAN relaxed in our DFT code, in a cell that a learned potential had quenched. A defect's structure is a minimum from a search about one site. It needn't be the lowest there, nor its charge the stable one. The cell has one defect for about 100 O, and a uniform background cancels any charge. Its O are matched to the perfect film's by the least movement, which also names any vacant site, and a distance from the defect is from the nearest of that site and its H. r²SCAN and LAK are meta-GGAs, and HSE06 is a screened hybrid. A shift is a core electron's binding energy, as XPS sees it, less its element's mean in the perfect cell. An initial-state shift has no hole, and is that of the depth of r²SCAN's 1s level, for the metals too. A shift with the hole comes from the cost in total energy of taking an electron from one atom's O 1s, In 3d, Ga 2p or Zn 2p shell and out of the cell, while the valence electrons relax, without spin, and the atoms and the other core electrons are held. That cost less the 1s level's depth is set against its mean over eight O, or two atoms of that metal, drawn at random from the perfect cell, and the difference is added to the initial-state shift. A defect's cell is aligned with the perfect one on the levels of the half of the atoms that lie furthest from the defect. The atoms described are any hydroxyl's O, the nearest metal to any H on metal and, where electrons are trapped, the nearby metal or pair of metals whose spheres gain most s electrons in r²SCAN. Beside an H, those must also match the metals that hold the electrons in our DFT code. If that leaves no O or no metal, the most changed one is added, which is that within 4 Å whose 1s level the defect moves most, up or down. In, Ga and Zn count as bonded to O within 2.65, 2.35 and 2.5 Å, and to H within 2.45, 2.2 and 2.25, and H to O within 1.3.", "film's_making": "The film is modelled by 8 cubic, periodic and stoichiometric cells of 168 atoms, with no surface and no hydrogen of their own. A learned potential cooled each from a melt, at 10 K/ps from 1,900 to 700 K, at no pressure. r²SCAN relaxed the cells to zero pressure, though a cube keeps a shear stress of about 1 GPa, and aged them: it put a vacancy (neutral, and +2) or a proton at each O, or a hydride beside each metal atom, relaxed, undid that and relaxed again, and kept any form that was over 0.04 eV lower with no O–O or metal–metal bond. A wider search can still find lower ones. A sputtered or ALD film isn't made so, and its structure may differ.", "known_errors": "An initial-state shift can have the wrong sign beside a defect: in our first 450 or so defects, r²SCAN's hole added 0.4 to 1.0 eV at a hydroxyl, and took 0.3 to 1.0 eV from a metal with trapped electrons, 0.2 ± 0.1 from a hydride's metal and 0.1 ± 0.2 from an O beside a vacancy. Beside a charged defect that was alone, with no free carriers, the shifts would be roughly 0.2 eV higher for each positive charge and lower for each negative one, which can be 100% of them, and that isn't added. The few drawn atoms leave the zero of the shifts with a hole unsure by about 0.04 eV, or 8% of a shift of 0.5 eV. In five defects' cells, a cutoff of 600 eV or four k-points moved r²SCAN's shifts by at most 0.01 eV, or 2% of their mean size. Between gases, such shifts were within about 5% of those of PySCF with all electrons, though each metal had only two or three gases. No larger cell was tried, and no second code has repeated a film.", "lab_check": "Against hydroxyls' measured O 1s shifts in eight crystalline hydroxides and oxyhydroxides, r²SCAN's were 14% (0.16 eV) off on average, mostly too small, which passes our bar of 25%. LAK's and HSE06's were 12% off. In amorphous InGaZnO₄, ZnGa₂O₄ and ZnAl₂O₄, seven separations of O 1s from a metal's line, less the same in that metal's own oxide, were 92% (0.23 eV) off in r²SCAN, which misses that bar, though the sources themselves scatter by 0.1 to 0.3 eV. The shifts of metal–metal bonds in GaSe and InSe had the right sign and were 33% too small, but are too few for a test. No shift at a vacancy or a hydride was checked.", "series": "XPS shifts: oxygen vacancies in amorphous InGaZnO₄", "cell": {"name": "cell 2, site 89", "atoms_with_no_defect": "In24 Ga24 Zn24 O96", "side_Å": 12.93, "film's_density_g/cm³": 5.84}, "charge": "+2", "metals_about_the_vacant_site_in_the_perfect_film": "Ga2Zn", "atoms_within_4_Å_of_the_defect_or_described_below,_by_their_numbers_in_this_cell,_xyz_in_Å": "the vacant site: 0.00 0.00 0.00; Zn 62: 1.54 -0.52 -0.04; O 146: 0.94 1.43 0.64; O 84: 0.32 -2.00 -0.65; Ga 26: 0.08 2.07 -0.89; Ga 40: -1.66 -1.43 -0.61; O 127: -1.49 2.01 0.09; Ga 37: -0.61 1.78 1.75; O 86: -1.42 -0.51 -2.16; O 101: 0.78 1.13 -2.27; O 109: -0.90 0.19 2.58; O 117: 1.47 -1.71 1.69; O 122: -1.69 -2.44 0.87; Ga 35: 0.10 -2.94 1.14; O 145: 3.19 0.17 -0.54; Ga 31: 0.11 -0.31 -3.27; In 23: 0.92 -0.51 3.33; O 102: -3.49 -0.79 -0.53; Zn 64: 2.51 2.37 1.55; O 78: 1.96 1.30 3.15; Zn 52: 0.86 -3.30 -2.08", "atoms": [{"line": "O 1s of atom 127", "is": "the most changed O within 4 Å", "neighbours_(and_how_many_O_each_metal_has)": "Ga at 1.85 Å (4 O), Ga at 1.89 Å (4 O), In at 2.15 Å (6 O)", "from_the_defect_Å": 2.51, "in_the_perfect_film": "Ga at 1.89 Å (4 O), Ga at 1.90 Å (5 O), In at 2.08 Å (6 O)", "moved_from_there_Å": 0.11, "initial-state_shift_in_r²SCAN_eV": 0.51, "of_which_the_change_from_the_perfect_film_eV": 0.55, "shift_with_the_hole_eV": {"r²SCAN": 0.75, "LAK": 0.8, "HSE06": 0.79}}, {"line": "Ga 2p of atom 40", "is": "the most changed metal within 4 Å", "neighbours": "O at 1.79, 1.82, 1.94 and 2.06 Å; nearest metal Ga at 2.90 Å", "from_the_defect_Å": 2.28, "in_the_perfect_film": "O at 1.82, 1.84, 1.84 and 1.87 Å; nearest metal Ga at 3.08 Å", "moved_from_there_Å": 0.55, "initial-state_shift_in_r²SCAN_eV": 0.91, "of_which_the_change_from_the_perfect_film_eV": 0.98, "shift_with_the_hole_eV": {"r²SCAN": 0.8, "LAK": 0.81, "HSE06": 0.9}}], "other_atoms_within_4_Å": {"columns": "the atom (and its neighbours), its distance from the defect in Å, its initial-state shift in r²SCAN, and the change in that from the perfect film, in eV", "rows": ["Zn 62 (4 O) 1.63 0.73 0.47", "O 146 (Ga2Zn2, was Ga3Zn) 1.83 0.68 0.33", "O 84 (Ga2Zn2, was InGaZn2) 2.13 0.49 0.27", "Ga 26 (4 O, was 5 O) 2.26 0.54 0.22", "Ga 37 (4 O) 2.57 0.27 0.04", "O 86 (InGa2) 2.63 0.43 0.33", "O 101 (Ga3) 2.65 0.59 0.09", "O 109 (In2Ga) 2.74 0.19 0.19", "O 117 (In2GaZn) 2.82 0.88 0.28", "O 122 (Ga2Zn) 3.09 0.01 -0.08", "Ga 35 (5 O) 3.15 0.00 -0.12", "O 145 (InZn2, was InZn3) 3.24 -0.36 -0.29", "Ga 31 (5 O, was 4 O) 3.28 0.09 0.04", "In 23 (5 O) 3.49 0.04 -0.12", "O 102 (In2Ga2, was InGa2) 3.62 0.58 0.52", "Zn 64 (5 O, was 6 O) 3.79 0.04 0.53", "O 78 (In2Zn2) 3.93 0.13 -0.08", "Zn 52 (4 O) 3.99 0.45 0.00"]}, "initial-state_shifts_in_r²SCAN_of_the_cell's_95_O": {"mean_change_from_the_perfect_film_of_the_11_within_4_Å_eV": 0.19, "greatest_eV": {"here": 0.88, "at_the_same_sites_in_the_perfect_film": 0.64}, "number_over_+0.8_eV": {"here": 1, "at_the_same_sites_in_the_perfect_film": 0}}, "rough_addition_to_the_shifts_beside_the_defect_if_it_were_alone,_with_no_background_or_free_carriers,_as_a_point_charge_in_the_film's_calculated_static_permittivity_eV": 0.4, "mean_seconds_for_one_hole_on_16_vCPUs,_with_the_last_two_starting_from_r²SCAN's_orbitals": {"the start in PBEsol": 312, "r²SCAN": 463, "LAK": 472, "HSE06": 3018}, "run_times": ["r²SCAN ground state, with core levels and field gradients, in VASP, 2 runs (167 to 168 atoms): 729 to 1,333 s each on 16 vCPUs (AMD EPYC).", "single points with a core hole in r²SCAN, then LAK, then HSE06, in VASP, 2 runs (167 atoms): 2,974 to 5,559 s each on 16 vCPUs (AMD EPYC).", "LAK ground state, with core levels and field gradients, in VASP (167 atoms): 1,035 s on 16 vCPUs (Intel Xeon).", "HSE06 ground state, with core levels and field gradients, in VASP (167 atoms): 2,501 s on 16 vCPUs (AMD EPYC)."]}